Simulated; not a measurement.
{"formula": "Ba2ScInS5", "space_group": "Cmc2_1", "property": "infrared spectrum", "method": {"name": "r²SCAN+rVV10, from the harmonic vibrations at Γ and the Born charges, with the response to a field in r²SCAN", "program": "dft", "known_error": "In our tests of r²SCAN on 200 measured infrared and Raman lines of 41 crystals, half of the frequencies were within 1.6% and nine in ten within 7%, soft ones worst, but no intensity was compared with a measurement."}, "notes": ["By symmetry, the optical modes are 9A2, seen in Raman spectra alone; and 17A1 + 8B1 + 17B2, seen in both Raman and infrared spectra.", "Only a few kinds of bond are examined in naming a mode's motion, so it may also stretch others.", "The lines are at their harmonic, transverse frequencies. Stability away from Γ wasn't calculated. Intensities are areas, averaged over directions and for a mole of the formula as it's written. A relative one has the largest as 100, and is null where symmetry forbids the line. Brackets give the direction of the field that is absorbed. Only the main shares of the kinetic energy are given.", "The remaining notes are on the crystal's structure and ground state.", "The gap in r²SCAN+rVV10 is typically 20 to 30% too narrow, by our tests."], "values": {"infrared_active_lines": 42, "strongest_line_cm-1": 214, "its_intensity_km_per_mol": 577, "total_intensity_km_per_mol": 3939, "highest_polar_longitudinal_frequency_cm-1": 364, "lines": [{"frequency_cm-1": 54, "symmetry": "A1 (∥ c)", "relative_intensity": 0, "raman_active": true, "kinetic_energy": "Ba 61%, In 26%"}, {"frequency_cm-1": 56, "symmetry": "A1 (∥ c)", "relative_intensity": 2, "raman_active": true, "kinetic_energy": "In 37%, S 28%, Ba 26%"}, {"frequency_cm-1": 58, "symmetry": "A2", "relative_intensity": null, "raman_active": true, "kinetic_energy": "In 44%, Ba 25%, S 22%"}, {"frequency_cm-1": 61, "symmetry": "B2 (∥ b)", "relative_intensity": 0, "raman_active": true, "kinetic_energy": "Ba 82%"}, {"frequency_cm-1": 62, "symmetry": "A2", "relative_intensity": null, "raman_active": true, "kinetic_energy": "Ba 62%, In 25%"}, {"frequency_cm-1": 68, "symmetry": "B1 (∥ a)", "relative_intensity": 0, "raman_active": true, "kinetic_energy": "In 52%, Ba 33%"}, {"frequency_cm-1": 72, "symmetry": "A1 (∥ c)", "relative_intensity": 0, "raman_active": true, "kinetic_energy": "Ba 58%, In 29%"}, {"frequency_cm-1": 74, "symmetry": "A2", "relative_intensity": null, "raman_active": true, "kinetic_energy": "Ba 92%"}, {"frequency_cm-1": 77, "symmetry": "B2 (∥ b)", "relative_intensity": 0, "raman_active": true, "kinetic_energy": "In 60%, S 27%"}, {"frequency_cm-1": 83, "symmetry": "B1 (∥ a)", "relative_intensity": 0, "raman_active": true, "kinetic_energy": "Ba 97%"}, {"frequency_cm-1": 86, "symmetry": "B2 (∥ b)", "relative_intensity": 0, "raman_active": true, "kinetic_energy": "In 55%, Ba 33%"}, {"frequency_cm-1": 89, "symmetry": "A1 (∥ c)", "relative_intensity": 6, "raman_active": true, "kinetic_energy": "Ba 57%, S 21%, In 15%"}, {"frequency_cm-1": 92, "symmetry": "B2 (∥ b)", "relative_intensity": 4, "raman_active": true, "kinetic_energy": "Ba 69%, S 17%"}, {"frequency_cm-1": 102, "symmetry": "B2 (∥ b)", "relative_intensity": 0, "raman_active": true, "kinetic_energy": "Ba 83%"}, {"frequency_cm-1": 105, "symmetry": "B1 (∥ a)", "relative_intensity": 0, "raman_active": true, "kinetic_energy": "Sc 46%, S 35%"}, {"frequency_cm-1": 105, "symmetry": "A2", "relative_intensity": null, "raman_active": true, "kinetic_energy": "Sc 52%, S 30%"}, {"frequency_cm-1": 108, "symmetry": "A1 (∥ c)", "relative_intensity": 0, "raman_active": true, "kinetic_energy": "Ba 60%, S 20%"}, {"frequency_cm-1": 121, "symmetry": "B2 (∥ b)", "relative_intensity": 34, "raman_active": true, "kinetic_energy": "S 63%, Sc 20%"}, {"frequency_cm-1": 130, "symmetry": "A1 (∥ c)", "relative_intensity": 13, "raman_active": true, "kinetic_energy": "S 48%, Ba 32%"}, {"frequency_cm-1": 130, "symmetry": "A1 (∥ c)", "relative_intensity": 18, "raman_active": true, "kinetic_energy": "S 60%, Ba 26%"}, {"frequency_cm-1": 146, "symmetry": "A2", "relative_intensity": null, "raman_active": true, "kinetic_energy": "S 82%, Sc 17%", "motion": "stretches Sc–S"}, {"frequency_cm-1": 147, "symmetry": "B1 (∥ a)", "relative_intensity": 70, "raman_active": true, "kinetic_energy": "S 72%, Sc 27%", "motion": "stretches Sc–S"}, {"frequency_cm-1": 152, "symmetry": "B2 (∥ b)", "relative_intensity": 14, "raman_active": true, "kinetic_energy": "S 43%, Ba 38%"}, {"frequency_cm-1": 161, "symmetry": "B2 (∥ b)", "relative_intensity": 4, "raman_active": true, "kinetic_energy": "S 63%, Sc 29%", "motion": "stretches Sc–S"}, {"frequency_cm-1": 168, "symmetry": "A1 (∥ c)", "relative_intensity": 3, "raman_active": true, "kinetic_energy": "S 64%, Sc 22%", "motion": "stretches Sc–S"}, {"frequency_cm-1": 175, "symmetry": "B1 (∥ a)", "relative_intensity": 8, "raman_active": true, "kinetic_energy": "S 94%"}, {"frequency_cm-1": 178, "symmetry": "A2", "relative_intensity": null, "raman_active": true, "kinetic_energy": "S 91%"}, {"frequency_cm-1": 185, "symmetry": "A2", "relative_intensity": null, "raman_active": true, "kinetic_energy": "S 89%"}, {"frequency_cm-1": 186, "symmetry": "B1 (∥ a)", "relative_intensity": 72, "raman_active": true, "kinetic_energy": "S 86%"}, {"frequency_cm-1": 192, "symmetry": "A1 (∥ c)", "relative_intensity": 15, "raman_active": true, "kinetic_energy": "S 91%"}, {"frequency_cm-1": 198, "symmetry": "B2 (∥ b)", "relative_intensity": 0, "raman_active": true, "kinetic_energy": "S 95%"}, {"frequency_cm-1": 209, "symmetry": "A1 (∥ c)", "relative_intensity": 7, "raman_active": true, "kinetic_energy": "S 84%"}, {"frequency_cm-1": 213, "symmetry": "B2 (∥ b)", "relative_intensity": 23, "raman_active": true, "kinetic_energy": "S 84%"}, {"frequency_cm-1": 214, "symmetry": "B1 (∥ a)", "relative_intensity": 100, "raman_active": true, "kinetic_energy": "S 85%", "motion": "stretches Sc–S"}, {"frequency_cm-1": 214, "symmetry": "A2", "relative_intensity": null, "raman_active": true, "kinetic_energy": "S 82%, Sc 16%", "motion": "stretches Sc–S"}, {"frequency_cm-1": 227, "symmetry": "B2 (∥ b)", "relative_intensity": 61, "raman_active": true, "kinetic_energy": "S 86%"}, {"frequency_cm-1": 242, "symmetry": "A1 (∥ c)", "relative_intensity": 26, "raman_active": true, "kinetic_energy": "S 68%, Sc 31%"}, {"frequency_cm-1": 254, "symmetry": "A1 (∥ c)", "relative_intensity": 9, "raman_active": true, "kinetic_energy": "S 82%, Sc 16%"}, {"frequency_cm-1": 259, "symmetry": "B2 (∥ b)", "relative_intensity": 8, "raman_active": true, "kinetic_energy": "S 84%", "motion": "stretches In–S"}, {"frequency_cm-1": 271, "symmetry": "A1 (∥ c)", "relative_intensity": 8, "raman_active": true, "kinetic_energy": "S 81%, Sc 17%", "motion": "stretches Sc–S"}, {"frequency_cm-1": 276, "symmetry": "B2 (∥ b)", "relative_intensity": 0, "raman_active": true, "kinetic_energy": "S 92%"}, {"frequency_cm-1": 290, "symmetry": "A1 (∥ c)", "relative_intensity": 40, "raman_active": true, "kinetic_energy": "S 70%, Sc 20%", "motion": "stretches In–S"}, {"frequency_cm-1": 294, "symmetry": "A1 (∥ c)", "relative_intensity": 8, "raman_active": true, "kinetic_energy": "S 89%", "motion": "stretches In–S"}, {"frequency_cm-1": 294, "symmetry": "B2 (∥ b)", "relative_intensity": 2, "raman_active": true, "kinetic_energy": "S 95%", "motion": "stretches In–S"}, {"frequency_cm-1": 316, "symmetry": "B1 (∥ a)", "relative_intensity": 31, "raman_active": true, "kinetic_energy": "S 84%, In 16%", "motion": "stretches In–S"}, {"frequency_cm-1": 317, "symmetry": "B2 (∥ b)", "relative_intensity": 63, "raman_active": true, "kinetic_energy": "S 62%, Sc 37%", "motion": "stretches Sc–S"}, {"frequency_cm-1": 317, "symmetry": "A1 (∥ c)", "relative_intensity": 0, "raman_active": true, "kinetic_energy": "S 66%, Sc 33%", "motion": "stretches Sc–S"}, {"frequency_cm-1": 317, "symmetry": "A2", "relative_intensity": null, "raman_active": true, "kinetic_energy": "S 85%, In 15%", "motion": "stretches In–S"}, {"frequency_cm-1": 320, "symmetry": "B2 (∥ b)", "relative_intensity": 12, "raman_active": true, "kinetic_energy": "S 61%, Sc 36%", "motion": "stretches Sc–S"}, {"frequency_cm-1": 345, "symmetry": "A1 (∥ c)", "relative_intensity": 19, "raman_active": true, "kinetic_energy": "S 79%, In 19%", "motion": "stretches In–S"}, {"frequency_cm-1": 363, "symmetry": "B2 (∥ b)", "relative_intensity": 0, "raman_active": true, "kinetic_energy": "S 74%, In 22%", "motion": "stretches In–S"}]}, "structure": {"cell": {"a": 4.031, "b": 17.85, "c": 12.78}, "sites": [["Ba", "4a", 0, 0.1171, 0], ["Ba", "4a", 0, 0.1361, 0.3744], ["Sc", "4a", 0, 0.2141, 0.6648], ["In", "4a", 0, 0.4469, 0.2399], ["S", "4a", 0, 0.0554, 0.6285], ["S", "4a", 0, 0.2893, 0.0367], ["S", "4a", 0, 0.3112, 0.3048], ["S", "4a", 0, 0.3511, 0.6832], ["S", "4a", 0, 0.4955, 0.9094]], "relaxed_in": "r²SCAN+rVV10", "starting_structure": "a calculated one from the Alexandria database"}, "ground_state": {"method": "r²SCAN+rVV10", "program": "dft", "energy_above_hull_meV_per_atom": 14, "magnetic_order": "none"}, "notes_on_the_results": {"notes": ["The Born charges, as means over directions and each element's atoms, are 2.73 for Ba, 3.46 for Sc, 2.75 for In and −2.33 for S. A line's dipole needn't follow from the mean Born charges, since their principal values run from 2.39 to 4.58 for Sc and from −3.46 to −1.61 for S."]}, "run_times": {"this_property": ["r²SCAN+rVV10 finite-difference Γ-point phonons with their ground state (18 atoms, 40 k-points): 4.0 min on 16 vCPUs (Intel Xeon).", "r²SCAN DFPT permittivity and Born charges with their ground state (18 atoms, 40 k-points, further k-points of its own for the field's response): 39 s on 16 vCPUs (AMD EPYC).", "Together these used 75 vCPU-minutes."]}}